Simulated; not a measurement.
{"formula": "La2RhPd4Sb3", "space_group": "P-4m2", "property": "Mössbauer parameters", "of": {"nucleus": "121Sb"}, "method": {"name": "r²SCAN", "program": "dft", "known_error": "In our tests its isomer shifts missed 16 measured ones by 0.5 mm/s on average, and its quadrupole couplings missed 83 measured ones of various elements, three of them Sb's, by 10% in the median."}, "notes": ["The parameters are for atoms at rest. Velocities are for the γ ray of 37.13 keV. The coupling is eQVzz, for the ground level's tabulated quadrupole moment Q of −543 mb (Stone, IAEA, INDC(NDS)-0833, 2021). A site's number counts its element's sites in the structure's order.", "The isomer shift is against InSb, from the density at the nucleus by a straight line that is fitted to the measured shifts of 16 sites. In our tests that line put InSb itself at +0.47 mm/s, and not at zero. How well it ranks similar crystals hasn't been tested.", "Spin–orbit coupling is left out, which can move the gradients at and beside Sb. In our tests it moved some heavy elements' by next to nothing, and Bi's in Bi₂Se₃ by over half."], "structure": {"cell": {"a": 4.39, "c": 11.255}, "sites": [["La", "2g", 0, 0.5, 0.2353], ["Rh", "1a", 0, 0, 0], ["Pd", "1c", 0.5, 0.5, 0.5], ["Pd", "1d", 0, 0, 0.5], ["Pd", "2g", 0, 0.5, 0.8597], ["Sb", "1b", 0.5, 0.5, 0], ["Sb", "2g", 0, 0.5, 0.6314]], "relaxed_in": "r²SCAN", "starting_structure": "a calculated one from the Alexandria database"}, "values": {"sites": {"Sb1": {"isomer_shift_mm_per_s": 1.1, "quadrupole_coupling_mm_per_s": 3.09, "Vzz_1e21_V_per_m2": -7.05, "asymmetry": 0, "Vzz_axis": "along c"}, "Sb2": {"isomer_shift_mm_per_s": 1.89, "quadrupole_coupling_mm_per_s": 0.57, "Vzz_1e21_V_per_m2": -1.31, "asymmetry": 0.02, "Vzz_axis": "at right angles to c"}}, "mean_isomer_shift_mm_per_s": 1.63}, "ground_state": {"method": "r²SCAN", "program": "dft", "energy_above_hull_meV_per_atom": 109, "magnetic_order": "none"}, "notes_on_the_results": {"notes": ["By Löwdin's projections, Sb1's valence shell holds 1.56 s and 3.53 p electrons, of which the p orbital along the axis of Vzz holds 1.19 electrons, and the two across it 1.17 each on average; Sb2's valence shell holds 1.52 s and 3.58 p electrons, of which the p orbital along the axis of Vzz holds 1.21 electrons, and the two across it 1.18 each on average. These counts move charge from anions to cations, so they compare only between sites with like neighbours, and to about 0.03 electron. In our tests an imbalance of under 0.2 electron followed the gradient poorly. In a few test crystals an s electron was worth about −19 mm/s of shift, and a p electron +1."]}, "run_times": {"this_property": ["r²SCAN single point with electric field gradients (10 atoms, 1,690 k-points): 25 s on 16 vCPUs (AMD EPYC).", "r²SCAN single point with electric field gradients (10 atoms, 800 k-points): 1.7 min on 4 vCPUs (Intel Xeon).", "r²SCAN single point (10 atoms, 512 k-points): 89 s on 4 vCPUs (Intel Xeon).", "Together these used 19 vCPU-minutes."]}}